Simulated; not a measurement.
{"formula": "FeS2", "space_group": "Pa-3", "property": "the bulk modulus, at the volume where the RPA's energy is least", "method": {"name": "the RPA on the bulk modulus, starting from the crystal as relaxed in r²SCAN", "program": "VASP 6.6.1; our DFT code", "by_quantity": ["bulk modulus: RPA"], "in_general": "Exact exchange plus correlation in the random-phase approximation (RPA), on r²SCAN's orbitals, at five volumes, without vibrations. The ground state's own method gives the curve's shape. Against measurements listed by Goldzak et al. (2022) and Levämäki et al. (2014), it missed on average by 2% for seven simple insulators, 4% for ten nonmagnetic transition metals and 7% for five soft metals. r²SCAN missed by 3, 8 and 6%. VASP gives the exchange and correlation energies, or our DFT code for a soft metal, and in a check the other repeats them. Our own scripts choose the cells, combine and extrapolate the runs, and fit the curve.", "caveats": ["The error is judged from the energies' scatter and their changes with the settings, and from the error of the volume, on which a modulus depends steeply. It leaves out the RPA's own error."]}, "notes": ["The error is judged from the energies' scatter and their changes with the settings, and from the error of the volume, on which a modulus depends steeply. It leaves out the RPA's own error. The calculations went as far as 64 k-points."], "values": {"bulk_modulus_by_the_RPA_in_GPa": 158}, "structure": {"cell": {"a": 5.403}, "sites": [["Fe", "4a", 0, 0, 0], ["S", "8c", 0.385, 0.385, 0.385]], "relaxed_in": "r²SCAN", "starting_structure": "a measured one from the Crystallography Open Database"}, "notes_on_the_results": {"notes": ["VASP calculated the energy by the RPA, with exact exchange, on r²SCAN's orbitals, at 10.76, 11.89, 13.14, 14.52 and 16.05 Å³ per atom. At each volume, r²SCAN relaxed the atoms.", "Bulk modulus by the RPA: 158 ± 9 GPa, at zero pressure and without vibrations. That is at 13.19 Å³ per atom, where its energy is least.", "From the same cells r²SCAN gives 155 GPa, at its own 13.14 Å³ per atom. The two methods' own moduli differ by no more than the error, so this doesn't settle which is the larger.", "At those volumes the RPA's energy lies 330, 79, 0, 56 and 207 meV per atom above the lowest of them, and r²SCAN's figures are 309, 70, 0, 58 and 209.", "r²SCAN's curve is scaled and tilted to fit the RPA's energies, which scatter about it by 0.6 meV per atom. The symmetry is kept, so nothing here tests whether the crystal is stable."], "on_the_method": {"uncertainty_of_the_calculation": {"bulk modulus": "9 GPa"}}}, "run_times": {"this_calculation": ["Our DFT code, r²SCAN relaxation in a fixed cell, 3 runs (12 atoms, 250 k-points): from 12 s (1 step) to 25 s (4 steps) on 4 vCPUs (Intel Xeon), summing to 62 s.", "Our DFT code, r²SCAN relaxation in a fixed cell, 2 runs (12 atoms, 250 k-points): 14 s (5 steps) and 17 s (4 steps) on 16 vCPUs (Intel Xeon)."]}}